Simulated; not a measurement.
{"formula": "USnTe4", "space_group": "Cmc2_1", "property": "Mössbauer parameters", "of": {"nucleus": "119Sn"}, "method": {"name": "r²SCAN+rVV10", "program": "dft", "known_error": "In our tests its isomer shifts missed 27 measured ones by 0.12 mm/s on average, and its splittings were typically a quarter off, and too large for tin(II)."}, "notes": ["The parameters are for atoms at rest. Velocities are for the γ ray of 23.87 keV. The splitting has the sign of eQVzz, for the excited level's tabulated quadrupole moment Q of −132 mb (Stone, IAEA, INDC(NDS)-0833, 2021).", "The hyperfine field rests on the calculated magnetic order, leaves out its orbital and dipolar parts, and isn't given as a value. At Sb in Pd₂MnSb it was 15% too large (Phys. Rev. C 13, OSTI 7362589).", "The isomer shift is against CaSnO₃ or SnO₂, from the density at the nucleus by a straight line that is fitted to the measured shifts of 27 sites. How well it ranks similar crystals hasn't been tested.", "Spin–orbit coupling is left out, which can move the gradients at and beside U, Sn and Te. In our tests it moved some heavy elements' by next to nothing, and Bi's in Bi₂Se₃ by over half.", "The gradients are those of the magnetic state, whose order, uneven filling of the orbitals or slight distortion can give a site a gradient or an asymmetry that the structure's symmetry forbids.", "The remaining notes are on the crystal's structure and ground state.", "A partly filled 5f shell has several states in r²SCAN, and a calculation can end in one that is up to 0.1 eV per atom above the lowest, with another gap and another ranking of the magnetic orders.", "The ground state's moments on uranium are the spins alone, without the orbital moments that spin–orbit coupling brings. The real moments on uranium, and their order, may be quite different, or they may vanish.", "r²SCAN+rVV10 can choose the wrong magnetic order, or give one to a crystal that really has none."], "caution": "The crystal's structure or ground state is in some doubt; see the notes after the results.", "structure": {"cell": {"a": 4.325, "b": 16.161, "c": 11.217}, "sites": [["U", "4a", 0, 0.0706, 0], ["Sn", "4a", 0, 0.3299, 0.1385], ["Te", "4a", 0, 0.0582, 0.7153], ["Te", "4a", 0, 0.2938, 0.4338], ["Te", "4a", 0, 0.359, 0.6793], ["Te", "4a", 0, 0.4409, 0.9248]], "relaxed_in": "r²SCAN+rVV10", "starting_structure": "a calculated one from the Alexandria database"}, "values": {"sites": {"Sn": {"isomer_shift_mm_per_s": 3.35, "quadrupole_splitting_mm_per_s": -0.54, "Vzz_1e21_V_per_m2": 6.06, "asymmetry": 0.69, "Vzz_axis": "along c", "contact_hyperfine_field_T": null}}}, "ground_state": {"method": "r²SCAN+rVV10", "program": "dft", "energy_above_hull_meV_per_atom": 25, "magnetic_order": "ferromagnetic", "kind_of_order_is_decided_in_this_method": false}, "notes_on_the_results": {"notes": ["At Sn the calculation gives a contact hyperfine field of −15.4 T, counted as positive along the crystal's net spin moment.", "By Löwdin's projections, Sn's valence shell holds 1.85 s and 1.97 p electrons, of which the p orbital along the axis of Vzz holds 0.62 electrons, and the two across it 0.68 each on average. These counts move charge from anions to cations, so they compare only between sites with like neighbours, and to about 0.03 electron. In our tests an imbalance of under 0.2 electron followed the gradient poorly. In a few test crystals an s electron was worth about +3.6 mm/s of shift, and a p electron −0.4.", "The remaining notes are on the crystal's structure and ground state.", "The magnetic order is undecided, since the lowest states are too close to rank with confidence.", "In r²SCAN+rVV10, a gap as narrow as this crystal's is often half the real one, or less."]}, "run_times": {"this_property": ["r²SCAN+rVV10 single point with electric field gradients (12 atoms, 120 k-points, spin-polarised): 56 s on 16 vCPUs (AMD EPYC).", "r²SCAN+rVV10 single point (12 atoms, 120 k-points, spin-polarised): 1.7 min on 16 vCPUs (AMD EPYC).", "Together these used 43 vCPU-minutes."]}}